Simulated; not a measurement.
{"formula": "AgNiRhF6", "space_group": "P4_2nm", "property": "dielectric response", "method": {"name": "r²SCAN+U (U = 2.4 eV on Ni) finite displacements for the vibrations and the Born charges, by forces and Berry phases, and HSE06 perturbation theory for the electronic permittivity, at 0 K, in its magnetic order and averaged over that order's domains", "program": "dft", "known_error": "In our tests of this method on magnetic insulators in which HSE06 gave a value, most of them with a U, the electronic permittivity was typically 5% from the measured one (12 crystals, whose mean errors reached 10%), and the static one typically 7% (15, many measured at room temperature, whose mean errors reached 21%)."}, "notes": ["Perturbation theory here doesn't take r²SCAN with spin, so the electronic permittivity is HSE06's, on the same structure.", "The indices and the reflectance, at normal incidence, hold well below the gap and above the vibrations, and the polarisability is by Clausius and Mossotti's relation. A single permittivity is a mean over directions, and the single index and the reflectance follow from the mean electronic permittivity. The principal indices are listed lowest first, and the birefringence is their spread.", "Tensors have x along a and y in the plane of a and b, and a Born tensor is that of the atom at its site's listed position, with a row for each direction of the field. An element's sites are numbered in the structure's order.", "The listed frequencies are harmonic, at Γ and transverse, with each degenerate set given once, and a negative one is imaginary. Stability away from Γ wasn't calculated.", "The remaining notes are on the crystal's structure and ground state.", "In our tests on five chlorides and bromides, the gap in r²SCAN with a U was up to 1.5 eV too narrow. We have tested no fluoride, whose gap may be several eV too narrow.", "r²SCAN+U can choose the wrong magnetic order, or give one to a crystal that really has none."], "caution": "Some of these results are doubtful; see the notes after them.", "values": {"static_permittivity": null, "electronic_permittivity": 2.98, "ionic_permittivity": null, "refractive_index": 1.73, "principal_refractive_indices": [1.723, 1.723, 1.73], "birefringence": 0.007, "reflectance_below_the_gap": 0.071, "electronic_polarisability_Å3_per_formula_unit": 11.2, "static_permittivity_tensor": null, "electronic_permittivity_tensor": [[2.97, 0, 0], [0, 2.97, 0], [0, 0, 2.99]], "born_charges_e": [{"site": "Ag", "mean": 1.38, "tensor": [[1.27, 0.04, 0], [0.04, 1.27, 0], [0, 0, 1.6]]}, {"site": "Ni", "mean": 2.46, "tensor": [[2.41, -0.23, 0], [-0.23, 2.41, 0], [0, 0, 2.57]]}, {"site": "Rh", "mean": 2.83, "tensor": [[2.78, -0.42, 0], [-0.42, 2.78, 0], [0, 0, 2.94]]}, {"site": "F1", "mean": -0.95, "tensor": [[-0.67, -0.24, 0.35], [-0.24, -0.67, 0.35], [0.06, 0.06, -1.51]]}, {"site": "F2", "mean": -1.24, "tensor": [[-1.18, -0.72, -0.47], [-0.72, -1.18, -0.47], [-0.42, -0.42, -1.36]]}, {"site": "F3", "mean": -1.14, "tensor": [[-1.37, -0.9, 0.36], [-0.9, -1.37, 0.36], [0.22, 0.22, -0.69]]}], "infrared_active_frequencies_cm-1": [38, 73, 106, 141, 142, 186, 214, 222, 230, 243, 255, 285, 315, 319, 326, 384, 444, 451, 458, 490, 498, 513], "permittivity_that_each_adds": null, "other_optical_frequencies_cm-1": [-37, 66, 103, 160, 164, 174, 195, 221, 223, 317, 356, 402, 468, 512, 529], "highest_polar_longitudinal_frequency_cm-1": 554}, "structure": {"cell": {"a": 4.942, "c": 9.668}, "sites": [["Ag", "2a", 0, 0, 0], ["Ni", "2a", 0, 0, 0.3302], ["Rh", "2a", 0, 0, 0.6682], ["F", "4c", 0.1732, 0.1732, 0.504], ["F", "4c", 0.2117, 0.2117, 0.8113], ["F", "4c", 0.2143, 0.2143, 0.1843]], "relaxed_in": "r²SCAN+U (U = 2.4 eV on Ni)", "starting_structure": "a calculated one from the Alexandria database"}, "ground_state": {"method": "r²SCAN+U", "program": "dft", "energy_above_hull_meV_per_atom": 82, "magnetic_order": "antiferromagnetic"}, "notes_on_the_results": {"notes": ["The static permittivity is too unsure to count as a result. A vibration at Γ is imaginary, at 37i cm⁻¹, so in r²SCAN+U the crystal would distort, unless zero-point motion or heat holds it. The ions' response holds only at a minimum. Moving the atoms along the vibration at 37i cm⁻¹ would lower the space group to Pnn2. As calculated, the static permittivity would be 6.62 in the plane of a and b and 6.10 along c, with a mean of 6.45.", "The lowest optical vibration's kinetic energy is 100% F, and the highest one's 80% F and 19% Rh.", "By site, the lowest vibration's kinetic energy is 39% F3, 34% F2 and 27% F1.", "Where the gap without exact exchange is narrow or closed, as it is here, HSE06's electronic permittivity can be far off.", "For comparison, the crystal was relaxed again and calculated wholly in PBEsol, with a U of 6.2 eV on Ni. Its volume there is 0.5% smaller. Its gap on the k-mesh is then 1.15 eV. That gives a mean electronic permittivity of 4.54 and a static one of 8.38, with the lowest vibration at 19i cm⁻¹. That relaxation, and any run in PBEsol with phonons or Berry phases, count in this record's times, but not in its values."]}, "run_times": {"this_property": ["r²SCAN+U finite-difference Γ-point phonons with their ground state (36 atoms, 32 k-points, spin-polarised): 88 min on 16 vCPUs (Intel Xeon).", "r²SCAN+U single point with Berry-phase polarisation, 55 runs (36 atoms, 54 k-points, spin-polarised): 52 s to 3.3 min each on 16 vCPUs, summing to 97 min.", "HSE06 single point (36 atoms, 12 k-points, spin-polarised): 2.9 min on 16 vCPUs (Intel Xeon).", "HSE06 DFPT permittivity and Born charges with their ground state (36 atoms, 12 k-points, further k-points of its own for the field's response, spin-polarised): 19 min on 32 vCPUs (Intel Xeon).", "PBEsol+U single point (36 atoms, 24 k-points, spin-polarised): 93 s on 4 vCPUs (Intel Xeon).", "PBEsol+U single point (36 atoms, 90 k-points, spin-polarised): 92 s on 16 vCPUs (Intel Xeon).", "PBEsol+U relaxation (36 atoms, 24 k-points, spin-polarised, 6 steps): 35 s on 16 vCPUs (Intel Xeon).", "PBEsol+U single point with band energies, 2 runs (36 atoms, 90 k-points, spin-polarised): 3.2 min (bands at 76 k-points) and 3.2 min (bands at 44 k-points) on 16 vCPUs (Intel Xeon).", "PBEsol+U DFPT Γ-point phonons, permittivity and Born charges with their ground state (36 atoms, 60 k-points, further k-points of its own for the field's response, spin-polarised): 54 min on 16 vCPUs (Intel Xeon).", "Together these used 77 vCPU-hours."]}}